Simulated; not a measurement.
{"material": "ZrO2 with La on 6.25% of the cation sites, Sc on 6.25% of the cation sites and compensating vacancies on 3.12% of the O sites, stress-free", "wanted": "its permittivity, stiffness and piezoelectric constants", "series": ["ZrO2 with 2 La on cation sites, 2 X on cation sites and 2 anion vacancies, in a cell of 32 formula units, stress-free: the element X changes", "Fluorite oxides with 2 La on cation sites, 2 Sc on cation sites and 2 anion vacancies, in a cell of 32 formula units, stress-free: the host changes", "ZrO2 with n La on cation sites, n Sc on cation sites and n anion vacancies, in a cell of 32 formula units, stress-free: the number n changes", "ZrO2 with 2 X on cation sites, 2 Sc on cation sites and 2 anion vacancies, in a cell of 32 formula units, stress-free: the element X changes"], "method": "Plane-wave PAW DFT in our DFT code, at 0 K, in a neutral periodic cell of 32 formula units, Zr28La2Sc2O62, with a smooth cutoff centred at 570 eV (510 in HSE06). Structures were searched with the learned potential PET-MAD, and relaxed on the forces of r²SCAN+rVV10. The cations are in one fixed quasi-random arrangement. Vacancies and guest anions are on the lowest sites that a search of each stress-free phase found. The search for the tetragonal phase leans against forms in which Hf and Zr lose their eighth bond, so such a form can lie lower. The cell's edges are relaxed and its angles held, but for the monoclinic one. Values in r²SCAN, PBEsol, LDA and HSE06 are each relaxed again in that functional, on its own lattice. Gaps are between the last filled and the first empty level on four k-points that include Γ, after a search for lower electronic states. Optical permittivities and Born charges are by perturbation theory, on k-points that our DFT code refines. The ions' harmonic response, the stiffness and the Berry phases are by finite differences on the k-point (¼, ¼, ¼), and in HSE06 on those four points.", "definitions": "Permittivities are relative and at fixed strain, stiffnesses are at fixed field, and piezoelectric constants are the proper ones. All are those of one domain, with no part from moving walls, hopping defects or a change of phase. Axes 1, 2 and 3 are x, y and z, which lie along or near each cell's a, b and c. In the polar phase a is the long axis, and c points along the polarisation as counted from the fluorite structure. The tetragonal phase has a cell like the fluorite's, and its fourfold axis is that of its largest shift, which is usually a. d33f is along c, with the plane across it clamped. A mean is a third of the trace. The effective polar frequency is that at which one vibration with all the Born charges' strength would give the ions' part of the permittivity. The shifts are means along axis 3, for a field or a strain along it, and linearity is tested only there. Coordinations are Hoppe's effective ones.", "known_errors": ["Mean errors of r²SCAN+rVV10 against measurements at room temperature, with marks that were set beforehand: monoclinic and polar fluorites' static permittivity, 17% on 4 values (mark 25%); bulk yttria-stabilised zirconia's static permittivity, 21% on 4 values (mark 20%) and 44% on 1 change with doping, which misses; doped tetragonal and cubic films' static permittivity, 41% on 6 values (mark 25%), which misses; yttria-stabilised zirconia's optical permittivity, 9% on 1 value (mark 10%).", "For HfO2 and its alloys alone, the sizes were off by these amounts: static permittivity −31 to +145% (8 values).", "For ZrO2 and its alloys alone, the sizes were off by these amounts: static permittivity −11 to +27% (6 values); optical permittivity +9% (1 value).", "Laboratories differ by up to about half on these permittivities. Stiffnesses, piezoelectric constants, strained films and uncompensated vacancies weren't checked against measurements.", "Against denser k-meshes, in one or two doped cells, the semilocal permittivities, stiffnesses and e33 moved by 0.2% at most, and the shears' e by under 2%, but the one k-point splits tetragonal HfO2's two equal principal values by up to 6%.", "In 16 polar cells VASP, along our DFT code's patterns of shifts, differed on average by 2.9% in the ions' part of ε33, 3.7% in e33 and 0.6% in C33.", "In 3 doped hafnias, the standard deviation between two or three quasi-random arrangements was 0 to 2% in the monoclinic phase's mean static permittivity, 1 to 5% in the polar one's, 18 to 39% in the tetragonal one's and 7 to 43% in e33.", "In 5 doped zirconias, the standard deviation between two or three quasi-random arrangements was 0 to 1% in the monoclinic phase's mean static permittivity, 1 to 10% in the polar one's, 2 to 7% in the tetragonal one's and 3 to 32% in e33."], "doubts": ["Some of these results are doubtful; see the notes after them."], "phases": {"polar orthorhombic (Pca2₁)": {"mean_static_permittivity": {"r²SCAN+rVV10": 26.1, "r²SCAN": 26.9, "PBEsol": 27.4, "LDA": 26.3, "HSE06": 25.9}, "static_permittivity_11_22_33": {"r²SCAN+rVV10": [22.2, 26.0, 30.2], "r²SCAN": [22.8, 27.0, 31.0], "PBEsol": [23.4, 27.8, 31.1], "LDA": [22.0, 26.2, 30.8], "HSE06": [21.9, 26.0, 29.8]}, "mean_optical_permittivity": {"r²SCAN+rVV10": 4.94, "r²SCAN": 4.92, "PBEsol": 5.39, "LDA": 5.38, "HSE06": 4.57}, "e33_C_per_m2": {"r²SCAN+rVV10": -1.45, "r²SCAN": -1.26, "PBEsol": -1.28, "LDA": -1.5, "HSE06": -1.18}, "e31_C_per_m2": {"r²SCAN+rVV10": -0.98, "r²SCAN": -1.26, "PBEsol": -0.86, "LDA": -0.27, "HSE06": -1.38}, "e32_C_per_m2": {"r²SCAN+rVV10": -1.67, "r²SCAN": -1.66, "PBEsol": -1.5, "LDA": -1.45, "HSE06": -1.6}, "e15_C_per_m2": {"r²SCAN+rVV10": -0.09, "r²SCAN": -0.14, "PBEsol": -0.08, "LDA": 0.04, "HSE06": -0.17}, "e24_C_per_m2": {"r²SCAN+rVV10": 0.64, "r²SCAN": 0.61, "PBEsol": 0.68, "LDA": 0.77, "HSE06": 0.53}, "d33_pm_per_V": {"r²SCAN+rVV10": -2.7, "r²SCAN": -1.8, "PBEsol": -2.4, "LDA": -3.6, "HSE06": -1.5}, "d31_pm_per_V": {"r²SCAN+rVV10": -0.5, "r²SCAN": -2.0, "PBEsol": -0.4, "LDA": 2.2, "HSE06": -2.8}, "d32_pm_per_V": {"r²SCAN+rVV10": -3.6, "r²SCAN": -3.4, "PBEsol": -3.4, "LDA": -3.6, "HSE06": -3.0}, "d15_pm_per_V": {"r²SCAN+rVV10": -1.4, "r²SCAN": -2.4, "PBEsol": -1.3, "LDA": 0.6, "HSE06": -2.9}, "d24_pm_per_V": {"r²SCAN+rVV10": 8.7, "r²SCAN": 8.5, "PBEsol": 9.9, "LDA": 10.9, "HSE06": 7.1}, "d33f_pm_per_V": {"r²SCAN+rVV10": -4.16, "r²SCAN": -3.59, "PBEsol": -3.76, "LDA": -4.19, "HSE06": -3.26}, "C11_C22_C33_GPa": {"r²SCAN+rVV10": [333, 348, 355], "r²SCAN": [315, 346, 357], "PBEsol": [322, 339, 346], "LDA": [349, 359, 362], "HSE06": [311, 358, 369]}, "C23_C13_C12_GPa": {"r²SCAN+rVV10": [123, 112, 136], "r²SCAN": [122, 104, 126], "PBEsol": [123, 112, 134], "LDA": [132, 129, 151], "HSE06": [124, 99, 123]}, "C44_C55_C66_GPa": {"r²SCAN+rVV10": [75, 66, 96], "r²SCAN": [73, 61, 91], "PBEsol": [70, 63, 91], "LDA": [72, 68, 97], "HSE06": [75, 58, 92]}, "Hill_bulk_and_shear_moduli_GPa": {"r²SCAN+rVV10": [197, 89], "r²SCAN": [191, 87], "PBEsol": [194, 85], "LDA": [210, 89], "HSE06": [192, 88]}, "gap_eV": {"r²SCAN+rVV10": 3.82, "r²SCAN": 3.88, "PBEsol": 3.4, "LDA": 3.37, "HSE06": 5.02}, "lattice_constants_A": {"r²SCAN+rVV10": [5.286, 5.086, 5.139], "r²SCAN": [5.301, 5.099, 5.153], "PBEsol": [5.27, 5.076, 5.127], "LDA": [5.223, 5.041, 5.088], "HSE06": [5.285, 5.085, 5.139]}, "what_explains_them_in_r²SCAN+rVV10": {"volume_per_cation_site_A3": 34.54, "density_g_per_cm3": 5.88, "by_element": {"La": {"coordination": 6.8, "bond_A": 2.407, "bader_charge_e": 2.14, "mean_born_charge_e": 4.29, "shift_against_O_pm_per_MV_per_cm": 1.46, "shift_against_O_pm_per_percent_of_strain": -1.85}, "Zr": {"coordination": 6.5, "bond_A": 2.141, "bader_charge_e": 2.68, "mean_born_charge_e": 5.31, "shift_against_O_pm_per_MV_per_cm": 1.1, "shift_against_O_pm_per_percent_of_strain": -1.05}, "Sc": {"coordination": 6.1, "bond_A": 2.129, "bader_charge_e": 2.12, "mean_born_charge_e": 4.02, "shift_against_O_pm_per_MV_per_cm": 0.94, "shift_against_O_pm_per_percent_of_strain": -1.17}, "O": {"coordination": 3.3, "bond_A": 2.146, "bader_charge_e": -1.35, "mean_born_charge_e": -2.67}}, "largest_shear_stress_that_the_held_shape_leaves_GPa": 0.8, "anions'_mean_polar_shift_A": 0.251, "vacancies'_and_guest_anions'_sites": [{"what": "anion vacancy", "bonded_sites": ["La", "Zr", "Zr"], "nearest_dopant_A": 2.0, "nearest_vacancy_A": 5.8}, {"what": "anion vacancy", "bonded_sites": ["Sc", "Zr", "Zr"], "nearest_dopant_A": 2.1, "nearest_vacancy_A": 5.8}], "effective_polar_frequency_per_cm": 289, "ions'_part_of_the_permittivity_33": {"linear": 25.3, "between fields of ±1 MV/cm": 25.4}, "with_the_ions_clamped": {"e33_C_per_m2": 0.55, "C33_GPa": 406}, "ions'_part_of_e33_C_per_m2": {"linear": -2.0, "between strains of ±0.5%": -2.01}}}, "tetragonal (P4₂/nmc)": {"mean_static_permittivity": {"r²SCAN+rVV10": 65.8, "r²SCAN": 74.2, "PBEsol": 45.8, "LDA": 47.6, "HSE06": 32.4}, "static_permittivity's_principal_values": {"r²SCAN+rVV10": [26.6, 65.2, 105.7], "r²SCAN": [26.9, 47.7, 147.9], "PBEsol": [28.2, 37.8, 71.5], "LDA": [29.0, 52.8, 61.0], "HSE06": [24.0, 32.9, 40.1]}, "mean_optical_permittivity": {"r²SCAN+rVV10": 5.01, "r²SCAN": 4.99, "PBEsol": 5.46, "LDA": 5.46, "HSE06": 4.63}, "gap_eV": {"r²SCAN+rVV10": 4.35, "r²SCAN": 4.36, "PBEsol": 3.83, "LDA": 3.87, "HSE06": 5.48}, "lattice_constants_A": {"r²SCAN+rVV10": [5.122, 5.183, 5.121], "r²SCAN": [5.133, 5.2, 5.134], "PBEsol": [5.11, 5.165, 5.109], "LDA": [5.071, 5.115, 5.069], "HSE06": [5.121, 5.197, 5.112]}, "share_of_Hf_and_Zr_with_eight_bonds_of_those_that_vacancies_allow": {"r²SCAN+rVV10": 0.62, "r²SCAN": 0.52, "PBEsol": 0.43, "LDA": 0.71, "HSE06": 0.43}, "no_value": {"r²SCAN+rVV10": "It's unstable against some strain, so nothing that rests on its stiffness is given."}, "what_explains_them_in_r²SCAN+rVV10": {"volume_per_cation_site_A3": 33.99, "density_g_per_cm3": 5.976, "by_element": {"La": {"coordination": 7.1, "bond_A": 2.447, "bader_charge_e": 2.15, "mean_born_charge_e": 4.28, "shift_against_O_pm_per_MV_per_cm": 2.2}, "Zr": {"coordination": 6.7, "bond_A": 2.152, "bader_charge_e": 2.69, "mean_born_charge_e": 5.38, "shift_against_O_pm_per_MV_per_cm": 2.37}, "Sc": {"coordination": 6.3, "bond_A": 2.135, "bader_charge_e": 2.12, "mean_born_charge_e": 3.94, "shift_against_O_pm_per_MV_per_cm": 0.76}, "O": {"coordination": 3.4, "bond_A": 2.157, "bader_charge_e": -1.35, "mean_born_charge_e": -2.7}}, "largest_shear_stress_that_the_held_shape_leaves_GPa": 0.3, "anions'_mean_tetragonal_shift_along_a_b_c_A": [0.06, 0.22, 0.02], "vacancies'_and_guest_anions'_sites": [{"what": "anion vacancy", "bonded_sites": ["La", "Zr", "Zr", "Zr"], "nearest_dopant_A": 2.1, "nearest_vacancy_A": 6.5}, {"what": "anion vacancy", "bonded_sites": ["La", "Sc", "Zr", "Zr"], "nearest_dopant_A": 2.1, "nearest_vacancy_A": 6.5}], "effective_polar_frequency_per_cm": 172, "ions'_part_of_the_permittivity_33": {"linear": 60.2, "between fields of ±1 MV/cm": 55.5}}}, "monoclinic (P2₁/c)": {"mean_static_permittivity": {"r²SCAN+rVV10": 20.7, "r²SCAN": 20.6, "PBEsol": 20.9, "LDA": 20.0, "HSE06": 19.7}, "static_permittivity's_principal_values": {"r²SCAN+rVV10": [17.9, 21.0, 23.1], "r²SCAN": [17.7, 21.2, 22.9], "PBEsol": [18.0, 21.5, 23.3], "LDA": [17.4, 20.3, 22.3], "HSE06": [17.1, 20.3, 21.7]}, "mean_optical_permittivity": {"r²SCAN+rVV10": 4.8, "r²SCAN": 4.76, "PBEsol": 5.19, "LDA": 5.19, "HSE06": 4.42}, "Hill_bulk_and_shear_moduli_GPa": {"r²SCAN+rVV10": [148, 80]}, "gap_eV": {"r²SCAN+rVV10": 4.18, "r²SCAN": 4.19, "PBEsol": 3.69, "LDA": 3.68, "HSE06": 5.33}, "lattice_constants_A": {"r²SCAN+rVV10": [5.3, 5.16, 5.235], "r²SCAN": [5.331, 5.189, 5.24], "PBEsol": [5.303, 5.168, 5.218], "LDA": [5.249, 5.121, 5.183], "HSE06": [5.322, 5.186, 5.219]}, "what_explains_them_in_r²SCAN+rVV10": {"angles_deg": [90.0, 90.0, 97.8], "volume_per_cation_site_A3": 35.47, "density_g_per_cm3": 5.727, "by_element": {"La": {"coordination": 7.0, "bond_A": 2.412, "bader_charge_e": 2.15, "mean_born_charge_e": 4.26, "shift_against_O_pm_per_MV_per_cm": 0.65}, "Zr": {"coordination": 6.5, "bond_A": 2.138, "bader_charge_e": 2.67, "mean_born_charge_e": 5.25, "shift_against_O_pm_per_MV_per_cm": 0.61}, "Sc": {"coordination": 5.7, "bond_A": 2.114, "bader_charge_e": 2.11, "mean_born_charge_e": 3.94, "shift_against_O_pm_per_MV_per_cm": 0.67}, "O": {"coordination": 3.3, "bond_A": 2.144, "bader_charge_e": -1.35, "mean_born_charge_e": -2.63}}, "largest_shear_stress_that_the_held_shape_leaves_GPa": 1.2, "vacancies'_and_guest_anions'_sites": [{"what": "anion vacancy", "bonded_sites": ["Sc", "Zr", "Zr"], "nearest_dopant_A": 2.1, "nearest_vacancy_A": 8.6}, {"what": "anion vacancy", "bonded_sites": ["Sc", "Zr", "Zr"], "nearest_dopant_A": 2.2, "nearest_vacancy_A": 8.6}], "effective_polar_frequency_per_cm": 328, "ions'_part_of_the_permittivity_33": {"linear": 16.0, "between fields of ±1 MV/cm": 16.0}}}}, "changes": {"from": "ZrO2, stress-free", "the polar phase's mean static permittivity": {"r²SCAN+rVV10": 1.1, "r²SCAN": 1.1, "PBEsol": 1.0, "LDA": 1.8, "HSE06": 1.1, "methods_agree_on_the_sign": "yes"}, "the polar phase's e33, in C/m²": {"r²SCAN+rVV10": 0.21, "r²SCAN": 0.22, "PBEsol": 0.28, "LDA": 0.28, "HSE06": 0.23, "methods_agree_on_the_sign": "yes"}, "the polar phase's d33 with its plane clamped, in pm/V": {"r²SCAN+rVV10": 0.27, "r²SCAN": 0.31, "PBEsol": 0.53, "LDA": 0.57, "HSE06": 0.3, "methods_agree_on_the_sign": "yes"}, "the tetragonal phase's mean static permittivity": {"r²SCAN+rVV10": 17.1, "r²SCAN": 17.4, "PBEsol": -5.7, "LDA": 7.4, "HSE06": -19.9, "methods_agree_on_the_sign": "no"}, "the monoclinic phase's mean static permittivity": {"r²SCAN+rVV10": 0.9, "r²SCAN": 0.5, "PBEsol": 0.3, "LDA": 0.5, "HSE06": 0.5, "methods_agree_on_the_sign": "yes"}}, "r²SCAN+rVV10_structure_of_the_polar_phase": {"cell_A": [[10.571, 0.0, 0.0], [0.0, 10.172, 0.0], [0.0, 0.0, 10.279]], "fractional_positions": {"La": "0.9916 0.0045 0.9880; 0.4990 0.4940 0.4896", "Zr": "0.9889 0.9954 0.5002; 0.0115 0.7522 0.7490; 0.0208 0.7563 0.2485; 0.9801 0.4894 0.0023; 0.9816 0.4916 0.5025; 0.0154 0.2623 0.7510; 0.0157 0.2609 0.2581; 0.7566 0.9913 0.7395; 0.7745 0.9755 0.2365; 0.7345 0.7505 0.9895; 0.7573 0.7588 0.4895; 0.7637 0.4836 0.2521; 0.7271 0.2636 0.0048; 0.7431 0.2603 0.5180; 0.4842 0.9981 0.0032; 0.4839 0.9877 0.5000; 0.5076 0.7637 0.7671; 0.5161 0.7623 0.2424; 0.4821 0.4915 0.0020; 0.5137 0.2563 0.7555; 0.2636 0.9902 0.7508; 0.2684 0.9918 0.2533; 0.2316 0.7538 0.9973; 0.2321 0.7595 0.5024; 0.2664 0.4890 0.7507; 0.2614 0.4939 0.2489; 0.2316 0.2651 0.0058; 0.2369 0.2593 0.5024", "Sc": "0.7656 0.4893 0.7582; 0.4935 0.2584 0.2399", "O": "0.8541 0.8538 0.8604; 0.8890 0.8570 0.6177; 0.8778 0.8559 0.3695; 0.8759 0.8473 0.1269; 0.9265 0.5924 0.8296; 0.8029 0.5897 0.5754; 0.9213 0.5975 0.3289; 0.8114 0.5884 0.0777; 0.8671 0.3497 0.8826; 0.8859 0.3580 0.6290; 0.8652 0.3592 0.3835; 0.8795 0.3589 0.1340; 0.9177 0.0942 0.7853; 0.8071 0.0770 0.5534; 0.9172 0.0989 0.3250; 0.8080 0.1042 0.0891; 0.6103 0.8977 0.8707; 0.6291 0.8461 0.6157; 0.6282 0.8990 0.3676; 0.6362 0.8897 0.1163; 0.6715 0.6542 0.8205; 0.6621 0.6385 0.3482; 0.5640 0.6624 0.0668; 0.6095 0.3881 0.8814; 0.6402 0.3796 0.6364; 0.6288 0.3317 0.3696; 0.6251 0.4003 0.1291; 0.6774 0.1514 0.8341; 0.5778 0.1358 0.5896; 0.5669 0.1566 0.0839; 0.3650 0.8561 0.8792; 0.3856 0.8554 0.6294; 0.3690 0.8508 0.3772; 0.3887 0.8621 0.1261; 0.4324 0.5888 0.8182; 0.3201 0.6009 0.5783; 0.4256 0.5964 0.2946; 0.3118 0.5898 0.0627; 0.3635 0.3562 0.8755; 0.3800 0.3440 0.6284; 0.3576 0.3591 0.3706; 0.3747 0.3599 0.1218; 0.4242 0.0925 0.8282; 0.3173 0.0875 0.5723; 0.4396 0.0884 0.3297; 0.3175 0.0961 0.0796; 0.1232 0.8784 0.8621; 0.1348 0.8948 0.6208; 0.1171 0.8967 0.3734; 0.1454 0.8837 0.1303; 0.1777 0.6492 0.8210; 0.0622 0.6589 0.5716; 0.1770 0.6569 0.3279; 0.0614 0.6607 0.0706; 0.1152 0.3916 0.8782; 0.1335 0.3950 0.6269; 0.1123 0.3956 0.3796; 0.1280 0.4065 0.1280; 0.1682 0.1468 0.8360; 0.0665 0.1629 0.5708; 0.1806 0.1559 0.3284; 0.0746 0.1781 0.0899"}}, "notes_on_the_results": {"doubts": ["Of two searches for the stress-free polar phase, before any neutral vacancy was added, the less distorted cell was kept, which lay 11% of the way to another phase or variant. The other, at 34%, was 7 meV per formula unit lower in r²SCAN+rVV10.", "In every method the tetragonal cell has distorted with the cell's own period, and only 43 to 71% of the Hf and Zr that could have eight bonds keep them. That can halve its permittivity.", "In r²SCAN+rVV10 the tetragonal cell would deform if it were wholly free, so its permittivity is only that of a held cell. The other methods weren't tested for that.", "The methods disagree widely on the tetragonal phase's mean static permittivity: from 32.4 to 74.2.", "The tetragonal phase's atoms moved further after its cell was relaxed, which leaves a stress of 0.4 GPa in PBEsol."]}, "run_times": ["one phase's search with PET-MAD, and its r²SCAN+rVV10 relaxations in our DFT code, 6 runs (94 atoms): 1,084 to 4,190 s each on 8 vCPUs (AMD EPYC, Intel Xeon).", "r²SCAN+rVV10 relaxations and responses to fields and strains, for 3 phases, in our DFT code (94 atoms): 7,222 s on 16 vCPUs (Intel Xeon).", "the phases relaxed again in r²SCAN, in our DFT code, with steps from PET-MAD (94 atoms): 191 s on 8 vCPUs (Intel Xeon).", "r²SCAN relaxations and responses to fields and strains, for 3 phases, in our DFT code (94 atoms): 3,324 s on 16 vCPUs (Intel Xeon).", "the phases relaxed again in PBEsol, in our DFT code, with steps from PET-MAD (94 atoms): 110 s on 8 vCPUs (AMD EPYC).", "PBEsol relaxations and responses to fields and strains, for 3 phases, in our DFT code (94 atoms): 1,610 s on 16 vCPUs (Intel Xeon).", "the phases relaxed again in LDA, in our DFT code, with steps from PET-MAD (94 atoms): 470 s on 8 vCPUs (Intel Xeon).", "LDA relaxations and responses to fields and strains, for 3 phases, in our DFT code (94 atoms): 667 s on 16 vCPUs (AMD EPYC).", "HSE06 relaxations and responses to fields and strains, for 3 phases, in our DFT code (94 atoms): 376 s on one H100."]}